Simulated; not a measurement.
{"subject": "Diffusion of one N adatom on bare GaN(10-10)", "series": ["Adatoms on bare GaN(10-10), in which the adatom changes", "N adatoms on bare faces of compounds and semiconductors, in which the substrate changes"], "substrate": "The cell has Ga₄₈N₄₈ and one adatom, in 10.85 × 10.35 Å at 118°, and is 24.6 Å high. The slab was cut from the bulk crystal, with 4 bilayers and a bare, relaxed back. The lowest 2 are held. Its lattice constants are r²SCAN+rVV10's. The clean slab was relaxed in each semilocal method, also from one random shake, which found nothing lower by over 0.02 eV.", "method": {"r²SCAN+rVV10": "Plane-wave PAW in the DFT code, with a cutoff of 510 eV (the middle of a smooth one), 2 × 2 k-points centred on Γ, Gaussian smearing of 0.01 eV extrapolated to zero, and a dipole correction. Spin is collinear, with a free moment. Each site and saddle is converged to 0.03 eV/Å on DFT's own forces, and each saddle's DFT curvature along its path is negative or nearly zero, unless a doubt says otherwise. Forces had an SCF tolerance of 1e-6 eV an atom, which is looser than the default. Each energy had the default, and the program's search for lower electronic states.", "rev-vdW-DF2": "Converged in the same way in the same cell, with a cutoff of 510 eV. Its points began at r²SCAN+rVV10's, and it had no search of its own for other sites or paths.", "PBEsol": "Converged in the same way in the same cell, with a cutoff of 510 eV. Its points began at r²SCAN+rVV10's, and it had no search of its own for other sites or paths.", "HSE06+D3(BJ)": "Single points on r²SCAN+rVV10's structures, at 510 eV, with the search for lower electronic states. D3 has its published weights, under which its coefficients can jump along a path, so the barriers are HSE06's without it. Only each route's highest saddle was repeated.", "search": "The learned potential PET-MAD-S v1.6.0, corrected to this case's 89 r²SCAN+rVV10 points, proposed the structures. From 18 unlike places it found 6 sites and traced 13 paths between sites. Exchange with the surface's atoms isn't covered. Every energy here is DFT's, but which sites a saddle joins, and the stability of each point in other directions, rest on that corrected potential. Routes that stop at a minimum beneath the surface weren't sought.", "left_out": "The energies have no zero-point or thermal part, and no spin–orbit coupling. The cell is neutral, and the surface has no defects but those named."}, "known_errors": ["Against 87 measured barriers on flat faces, mostly of metals, r²SCAN+rVV10's median error is 26% (0.08 eV), more often too high than too low, which misses our mark of 20%. Between cases that share an adatom or a substrate and differ by over 0.1 eV, it has the right order in 169 of 186 pairs, with a mean error of 47% of the mean difference. The measurements have errors too, and those of different laboratories sometimes differ severalfold. Only 9 of them aren't on metals (Ge(001), Si(001), TiO2(110), graphene), and there the median error is 31% (0.09 eV), or 26% in PBEsol.", "Against 26 measured adsorption energies of metal atoms, nearly all on metals, r²SCAN+rVV10's median error is 26% (0.53 eV; always guessing the measured median gives 15%), and it binds too strongly in 21. That misses our mark of 10%.", "A harder search from other starts, begun on another potential, was made for 19 random cases of this sort (4 slower ones, on the less symmetric faces above all, had not ended, and may do worse). It changed 1 of 18 barriers by over 0.03 eV (+0.12 eV), and 3 more had a value in only one of the searches. Rearranged structures are only met by chance, and it met one over 0.1 eV below the usual search's lowest in 4 of those cases. In one its lowest site was 0.1 eV (3%) lower.", "Thicker or wider slabs of this sort weren't tried with an adatom."], "meanings": "An adsorption energy is from the clean slab and the free atom, and is negative where the atom binds. A barrier for hopping is the highest saddle on the lowest route that was found from the adatom's lowest site to a copy of it, less that site's energy. A structure counts as rearranged, and not as a site, if an atom of the slab has left its place, or if the adatom lies over 2 Å below where it would touch the slab from above (by covalent radii).", "doubts": ["Some of these results are doubtful; see the notes after them."], "energies_eV": {"barrier for hopping, in the easiest direction": {"r²SCAN+rVV10": 1.601, "rev-vdW-DF2": 2.152, "PBEsol": 2.271, "HSE06": 1.616}, "adsorption energy": {"r²SCAN+rVV10": -2.281, "rev-vdW-DF2": -2.851, "PBEsol": -3.012, "HSE06+D3(BJ)": -2.197}, "adsorption energy in the rearranged structure": {"r²SCAN+rVV10": -3.206}}, "not_found": ["r²SCAN+rVV10 has no barrier for hopping in any other direction, as it didn't converge on a saddle at the top of the path."], "agreement_between_methods": ["The barrier for hopping spans 0.670 eV among these 4 methods, or 35% of their mean size.", "The adsorption energy spans 0.815 eV among these 4 methods, or 32% of their mean size.", "They agree on the sign of each energy that more than one of them gives."], "rates_per_second": {"about": "At 25, 100, 250 and 400 °C, for crossing one copy of that saddle from the site that its barrier counts from, by transition-state theory with no tunnelling or recrossing. Every method takes r²SCAN+rVV10's prefactors, which treat the adatom alone, on a held slab, as a quantum harmonic oscillator. The prefactors haven't been checked against measurements, and an error of 0.1 eV in a barrier changes a rate 49-fold at 25 °C and 5.6-fold at 400 °C.", "hopping, in the easiest direction": {"prefactor": "6.0e13, 5.0e13, 4.2e13, 3.8e13 (from vibrations of 4.7, 13.2 and 25.7 THz at the site, and 3.0 and 15.6 THz across the saddle)", "r²SCAN+rVV10": "5.2e-14, 1.2e-8, 1.6e-2, 4.0e1", "rev-vdW-DF2": "2.5e-23, 4.3e-16, 7.7e-8, 3.0e-3", "PBEsol": "2.5e-25, 1.1e-17, 5.5e-9, 3.8e-4", "HSE06": "2.9e-14, 7.4e-9, 1.1e-2, 3.1e1", "fastest_over_slowest": "2.1e11, 1.1e9, 2.8e6, 1.0e5"}}, "routes_in_r²SCAN+rVV10": {"barrier for hopping, in the easiest direction": "The route runs along [1-210]. On the corrected potential the route has 2 moves, of 2.3 and 2.4 Å, and advances by (2.8, 1.5) Å."}, "sites_and_saddles_in_r²SCAN+rVV10": {"lowest site": {"nearest_neighbours_A": "1 N at 1.29, 1 Ga at 2.03", "height_over_the_clean_slab's_outermost_atom_A": 1.17, "most_displaced_atom_of_the_slab": "Ga, by 0.79 Å", "adatom's_Bader_charge_e": -0.35, "adatom's_Hirshfeld_moment_muB": 0.77, "cell's_moment_muB": 1.0, "highest_filled_and_lowest_empty_level_at_the_sampled_k_points_from_the_vacuum_eV": {"r²SCAN+rVV10": [-4.82, -4.16], "HSE06+D3(BJ)": [-4.93, -3.76]}, "atoms_around_the_adatom_A": "N 0.00 0.00 0.00; N -0.31 0.58 -1.11; Ga 0.88 -1.62 -0.85; Ga 0.92 1.78 -2.02; Ga -1.99 0.20 -2.02; N 2.39 -1.11 -2.04; N -0.37 -2.61 -2.04; N 2.56 1.94 -1.16; N -3.02 -1.09 -1.16; Ga 3.40 0.34 -1.41; Ga -2.14 -2.67 -1.41; N -0.06 3.45 -2.06; N -2.86 1.93 -2.06; Ga -1.85 3.41 -1.42"}, "saddle of the hop in the easiest direction": {"energy_over_the_lowest_site_eV": 1.601, "nearest_neighbours_A": "1 Ga at 1.91", "height_over_the_clean_slab's_outermost_atom_A": 1.82, "most_displaced_atom_of_the_slab": "Ga, by 0.31 Å", "adatom's_Bader_charge_e": -0.52, "adatom's_Hirshfeld_moment_muB": 1.66, "cell's_moment_muB": 1.0, "highest_filled_and_lowest_empty_level_at_the_sampled_k_points_from_the_vacuum_eV": {"r²SCAN+rVV10": [-6.36, -4.94], "HSE06+D3(BJ)": [-6.79, -4.41]}, "adatom's_rough_share_of_the_motion_along_the_path": 0.84, "atoms_around_the_adatom_A": "N 0.00 0.00 0.00; Ga 0.28 -0.53 -1.82; N -0.62 1.15 -2.10; N 1.99 -0.34 -2.71; N -0.80 -1.85 -2.71; Ga 0.50 2.56 -2.67; Ga -2.42 0.98 -2.67; Ga 2.99 1.13 -2.06; Ga -2.57 -1.89 -2.06; N 2.15 2.72 -1.82; N -3.45 -0.32 -1.82"}, "other site 1": {"energy_over_the_lowest_site_eV": 0.007, "nearest_neighbours_A": "1 N at 1.29", "height_over_the_clean_slab's_outermost_atom_A": 1.01, "most_displaced_atom_of_the_slab": "Ga, by 0.43 Å", "adatom's_Bader_charge_e": -0.38, "adatom's_Hirshfeld_moment_muB": 0.95, "cell's_moment_muB": 1.0, "highest_filled_and_lowest_empty_level_at_the_sampled_k_points_from_the_vacuum_eV": {"r²SCAN+rVV10": [-5.32, -4.16]}, "atoms_around_the_adatom_A": "N 0.00 0.00 0.00; N 0.45 -0.82 -0.89; Ga -0.92 1.70 -1.07; Ga -1.23 -1.33 -1.93; Ga 1.79 0.31 -1.93; N -2.06 0.39 -1.96; N 0.80 1.95 -1.96; Ga 1.50 -2.76 -0.85; N -2.19 -2.63 -1.01; N 3.41 0.41 -1.01; N -1.80 3.33 -1.00; Ga -3.82 0.37 -1.27; Ga 1.77 3.41 -1.27"}, "other site 2": {"energy_over_the_lowest_site_eV": 1.38, "nearest_neighbours_A": "1 Ga at 1.99, 1 Ga at 2.08", "height_over_the_clean_slab's_outermost_atom_A": 1.36, "most_displaced_atom_of_the_slab": "Ga, by 0.34 Å", "adatom's_Bader_charge_e": -0.67, "adatom's_Hirshfeld_moment_muB": 1.6, "cell's_moment_muB": 3.0, "highest_filled_and_lowest_empty_level_at_the_sampled_k_points_from_the_vacuum_eV": {"r²SCAN+rVV10": [-5.87, -5.21]}, "atoms_around_the_adatom_A": "N 0.00 0.00 0.00; Ga -1.36 -0.49 -1.36; Ga 1.18 1.03 -1.37; N 0.26 -0.35 -2.41; N 0.38 2.70 -1.39; N -2.36 1.13 -1.60; Ga 1.17 -2.04 -2.20; N 0.07 -3.33 -1.38; Ga -1.25 2.54 -2.25; N 2.85 -1.85 -1.36; N -2.52 -1.82 -2.17; N 2.97 1.17 -2.16; Ga -0.09 0.27 -4.17"}, "rearranged structure": {"energy_over_the_lowest_site_eV": -0.924, "nearest_neighbours_A": "1 N at 1.09", "height_over_the_clean_slab's_outermost_atom_A": 3.06, "most_displaced_atom_of_the_slab": "N, by 7.16 Å, with its neighbours 1 N at 1.09 Å", "adatom's_Bader_charge_e": 0.1, "adatom's_Hirshfeld_moment_muB": 0.01, "cell's_moment_muB": 1.0, "highest_filled_and_lowest_empty_level_at_the_sampled_k_points_from_the_vacuum_eV": {"r²SCAN+rVV10": [-4.5, -3.47]}, "atoms_around_the_adatom_A": "N 0.00 0.00 0.00; N -0.11 0.32 -1.04; Ga -0.52 1.18 -3.27; N 1.12 -1.76 -3.07; N -1.56 -0.25 -3.95; N 1.27 1.25 -3.93; Ga -0.60 -1.94 -3.85; N -1.44 2.74 -3.07"}}, "clean_surface": {"band_edges_on_a_Γ_centred_2x2_mesh_from_the_vacuum_eV": {"r²SCAN+rVV10": [-5.87, -3.9], "HSE06+D3(BJ)": [-6.27, -3.46]}, "the_same_at_the_k_points_of_the_adatom's_runs,_which_can_miss_the_edges": {"r²SCAN+rVV10": [-5.87, -3.91], "HSE06+D3(BJ)": [-6.27, -3.46]}}, "free_atom": {"moment_muB": {"r²SCAN+rVV10": 3.0, "rev-vdW-DF2": 3.0, "PBEsol": 3.0, "HSE06+D3(BJ)": 3.0}}, "notes_on_the_results": {"doubts": ["The search met a structure in which the atom has gone beneath the surface, or displaced or reacted with its atoms, and which is 0.92 eV lower in r²SCAN+rVV10. So any barriers are those of a metastable adatom, and the barrier to that structure, which wasn't calculated, may be lower."]}, "run_times": ["r²SCAN+rVV10 relaxation of a clean slab (96 atoms): 100 s on 16 vCPUs (AMD EPYC).", "search for sites and paths on the learned potential PET-MAD-S v1.6.0 (97 atoms): 377 s on 8 vCPUs (AMD EPYC).", "r²SCAN+rVV10 single points that steer the search in the DFT code, 14 runs (97 atoms): 79 to 510 s each on 16 vCPUs (AMD EPYC, Intel Xeon, Intel Xeon 6975P-C).", "search for sites and paths on the learned potential PET-MAD-S v1.6.0, corrected to the DFT points so far, 5 runs (97 atoms): 536 to 916 s each on 8 vCPUs (AMD EPYC, Intel Xeon).", "search for sites and paths on the learned potential PET-MAD-S v1.6.0, corrected to the DFT points so far (97 atoms): 616 s on 16 vCPUs (Intel Xeon).", "r²SCAN+rVV10 points that settle a minimum, and its search for lower states, in the DFT code, 5 runs (97 atoms): 317 to 1,693 s each on 16 vCPUs (AMD EPYC, Intel Xeon, Intel Xeon 6975P-C).", "r²SCAN+rVV10 points that settle a saddle, and its search for lower states, in the DFT code, 6 runs (97 atoms): 449 to 4,720 s each on 16 vCPUs (AMD EPYC, AMD EPYC 9755, Intel Xeon, Intel Xeon 6975P-C).", "r²SCAN+rVV10 single point of a clean slab, with the search for lower states, in the DFT code (96 atoms): 75 s on 16 vCPUs (AMD EPYC).", "r²SCAN+rVV10 states of a free atom in the DFT code (1 atoms): 41 s on 8 vCPUs (AMD EPYC).", "r²SCAN+rVV10 single point of a clean slab, for its band edges, in the DFT code (96 atoms): 11 s on one H200.", "r²SCAN+rVV10 single points for the adatom's vibrations in the DFT code, 2 runs (97 atoms): 349 to 449 s each on 16 vCPUs (Intel Xeon, Intel Xeon 6975P-C).", "rev-vdW-DF2 relaxation of a clean slab, 2 runs (96 atoms): 28 to 140 s each on 16 vCPUs (AMD EPYC).", "rev-vdW-DF2 single point of a clean slab, with the search for lower states, in the DFT code (96 atoms): 91 s on 16 vCPUs (AMD EPYC).", "rev-vdW-DF2 states of a free atom in the DFT code (1 atoms): 34 s on 8 vCPUs (AMD EPYC).", "rev-vdW-DF2 points that settle a minimum, and its search for lower states, in the DFT code, 2 runs (97 atoms): 338 to 397 s each on 16 vCPUs (Intel Xeon).", "rev-vdW-DF2 points that settle a saddle, and its search for lower states, in the DFT code, 2 runs (97 atoms): 426 to 809 s each on 16 vCPUs (Intel Xeon, Intel Xeon 6975P-C).", "PBEsol relaxation of a clean slab, 2 runs (96 atoms): 22 to 100 s each on 16 vCPUs (AMD EPYC).", "PBEsol single point of a clean slab, with the search for lower states, in the DFT code (96 atoms): 62 s on 16 vCPUs (AMD EPYC).", "PBEsol states of a free atom in the DFT code (1 atoms): 15 s on 8 vCPUs (AMD EPYC).", "PBEsol points that settle a minimum, and its search for lower states, in the DFT code, 2 runs (97 atoms): 247 to 464 s each on 16 vCPUs (Intel Xeon).", "PBEsol points that settle a saddle, and its search for lower states, in the DFT code, 2 runs (97 atoms): 718 to 1,079 s each on 16 vCPUs (Intel Xeon).", "HSE06+D3(BJ) single point of a clean slab, with the search for lower states, in the DFT code (96 atoms): 38 s on one H200.", "HSE06+D3(BJ) states of a free atom in the DFT code (1 atoms): 25 s on 8 vCPUs (AMD EPYC).", "HSE06+D3(BJ) single point of a clean slab, for its band edges, in the DFT code (96 atoms): 11 s on one H200.", "HSE06+D3(BJ) single points, with the search for lower states, in the DFT code (97 atoms): 74 s on one H100."]}